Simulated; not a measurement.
{"formula": "Ca2Pt7InP3", "space_group": "I-4m2", "property": "relaxed structure and formation energy", "method": {"name": "r²SCAN", "program": "our DFT code", "known_error": "On compounds other than oxides and halides in our tests, it missed measured formation enthalpies by 0.06 eV per atom and volumes by 1.6% on average. Its competing phases and elements may have used any of our builds. Put on one zero, their energies agreed within 0.13 meV per atom in nine of ten, but about one magnetic run in fifty ended in another state."}, "notes": ["A learned potential took the relaxation's first steps, and DFT finished it. No distortion of lower symmetry was looked for, except any that an order of spins or orbitals brings, so the crystal may be unstable against one.", "The values with spin–orbit coupling rest on a further run, with no atom moved. All the others leave it out. In our tests on six compounds, our DFT code and VASP differed by 0.01 eV per atom on average in the coupling's effect on the formation energy.", "The hull is built from a list of measured and predicted phases of these elements, in the same method. Most of those were relaxed by a learned potential and then loosely by DFT, which in a few left the potential's cell as it was.", "In our tests the cohesive energies of 22 transition metals missed by 0.4 eV per atom on average, and a compound carries its elements' errors in proportion.", "The states at the Fermi level are averaged over about 0.1 eV.", "A label such as Pt1 counts that element's sites, in the structure's order.", "Our list of phases has no other structure of this formula, so none was compared."], "values": {"formation_energy_eV_per_atom": -0.95, "energy_above_hull_meV_per_atom": 0, "cohesive_energy_eV_per_atom": 5.3, "band_gap_eV": 0.0, "states_at_fermi_level_per_eV_per_atom": 0.31, "unenhanced_sommerfeld_coefficient_mJ_per_K2_per_mol_of_atoms": 0.74, "density_g_per_cm3": 12.31, "volume_Å3_per_atom": 17.15, "magnetic_order": "none", "formation_energy_with_spin_orbit_eV_per_atom": -0.918, "band_gap_with_spin_orbit_eV": 0.0, "states_at_fermi_level_with_spin_orbit_per_eV_per_atom": 0.3, "dimensions_of_bonding": 3, "is_polar": false, "nearest_neighbours_Å": {"Pt–P": 2.28, "Pt–In": 2.86, "Ca–P": 3.02}, "neighbours": {"Ca": "6 P (2 at 3.02 and 4 at 3.10 Å) and 4 Pt at 3.06 Å [CaP₆ trigonal prism]", "Pt1": "4 In at 2.86 Å and 8 Pt (4 at 2.89 and 4 at 2.92 Å) [cuboctahedron]", "Pt2": "3 P (1 at 2.28 and 2 at 2.33 Å) [PtP₃ trigonal plane]", "Pt3 and Pt4": "2 P at 2.39 to 2.41 Å (114 to 116° apart), 6 Pt at 2.86 to 2.92 Å and 2 In at 2.89 to 2.92 Å", "In": "12 Pt (4 at 2.86, 4 at 2.89 and 4 at 2.92 Å) [cuboctahedron]", "P1": "4 Pt at 2.33 Å and 4 Ca at 3.02 Å", "P2": "5 Pt (1 at 2.28, 2 at 2.39 and 2 at 2.41 Å) and 4 Ca at 3.10 Å"}, "lowest_mixture_of_other_formulas": [{"formula": "CaPt3P", "space_group": "P4/nmm", "share_of_atoms": 0.654, "formation_energy_eV_per_atom": -0.967, "structure_is_by_analogy": true}, {"formula": "CaPt4P6", "space_group": "C2/c", "share_of_atoms": 0.169, "formation_energy_eV_per_atom": -0.937, "structure_is_by_analogy": true}, {"formula": "PtIn", "space_group": "P6_3/mmc", "share_of_atoms": 0.154, "formation_energy_eV_per_atom": -0.626, "structure_is_from": "OQMD"}, {"formula": "CaPtP", "space_group": "Pmc2_1", "share_of_atoms": 0.023, "formation_energy_eV_per_atom": -1.29, "structure_is_from": "the Materials Project"}], "energy_above_that_mixture_meV_per_atom": -34}, "structure": {"cell": {"a": 4.045, "c": 27.257}, "sites": [["Ca", "4e", 0, 0, 0.3322], ["Pt", "2a", 0, 0, 0], ["Pt", "4e", 0, 0, 0.2077], ["Pt", "4f", 0, 0.5, 0.0757], ["Pt", "4f", 0, 0.5, 0.5774], ["In", "2b", 0, 0, 0.5], ["P", "2c", 0, 0.5, 0.25], ["P", "4e", 0, 0, 0.1241]], "relaxed_in": "r²SCAN", "before_relaxation": {"source": "a calculated one, made by putting other elements into a structure from the Materials Project or the Crystallography Open Database and relaxing it with the learned potential PET-OMat", "space_group": "I-4m2", "cell": {"a": 4.081, "c": 27.352}, "sites": [["Ca", "4e", 0, 0, 0.3322], ["Pt", "2a", 0, 0, 0], ["Pt", "4e", 0, 0, 0.2085], ["Pt", "4f", 0, 0.5, 0.0768], ["Pt", "4f", 0, 0.5, 0.5777], ["In", "2b", 0, 0, 0.5], ["P", "2c", 0, 0.5, 0.25], ["P", "4e", 0, 0, 0.1236]]}}, "notes_on_the_results": {"notes": ["Through its 6 P, Ca shares faces with 2 Ca, edges with 2 Ca and 9 Pt, and corners with 8 Ca (Ca–P–Ca 123 to 135°) and 10 Pt. Through its 3 P, Pt2 shares edges with 5 Ca, and corners with 2 Ca and 10 Pt (Pt–P–Pt 104 to 123°). Through their 2 P, Pt3 and Pt4 each share edges with 2 Ca, and corners with 4 Ca and 8 Pt (Pt–P–Pt 73 to 123°). That count leaves out In.", "The formation energy is relative to fcc Ca, fcc Pt, tetragonal In and black P (measured enthalpies usually start from red P or else from white P, which lies higher).", "The relaxed crystal is itself among the listed phases, one built by analogy with a form of Ca₂Pt₇AlP₃.", "No lower state came from starting with parallel spins."]}, "run_times": {"relaxation_and_ground_state": ["The learned potential PET-MAD, first guess at the structure, which DFT may not use (13 atoms): 12 s on 4 vCPUs (AMD EPYC).", "Our DFT code, r²SCAN single point, 5 runs (13 atoms): from 16 s (144 k-points, light settings) to 41 s (400 k-points) on 4 vCPUs, summing to 2.1 min.", "Our DFT code, r²SCAN relaxation (13 atoms, 243 k-points, 6 steps): 13 s on 16 vCPUs (AMD EPYC).", "Our DFT code, r²SCAN single point with band energies (13 atoms, 200 k-points, bands at 106 k-points): 19 s on 16 vCPUs (AMD EPYC).", "Our DFT code, r²SCAN single point with density of states (13 atoms, 147 k-points, 1,176-point k-mesh for the density of states): 15 s on 16 vCPUs (AMD EPYC).", "Our DFT code, r²SCAN+SOC single point with density of states (13 atoms, 147 k-points, 1,176-point k-mesh for the density of states): 58 s on 16 vCPUs (AMD EPYC).", "Together these used 37 vCPU-minutes."]}}